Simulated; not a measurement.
{"formula": "C13H16N2O3Pd", "space_group": "P-1", "property": "spin–orbit splittings at the band edges", "method": {"name": "r²SCAN with spin–orbit coupling", "program": "dft", "known_error": "In our tests on 11 semiconductors with no atom heavier than tellurium, r²SCAN's split-off energies were typically 5% under the measured ones (in Carrier and Wei, arXiv:cond-mat/0403409), while its gaps are usually too narrow, and its spin splittings have had only one test against measurement (Sakano et al., arXiv:1205.3005)."}, "notes": ["The bands, and so the gap, were made self-consistent with spin–orbit coupling, with no atom moved.", "The crystal has an inversion, which with time reversal keeps every level twofold, so no band's spins are split.", "Coordinates of k are in the reciprocal axes of the conventional cell.", "The remaining notes are on the crystal's structure and ground state.", "In a crystal of molecules, the gap in r²SCAN+rVV10 was typically 35 to 45% narrower than by G₀W₀ in our tests."], "structure": {"cell": {"a": 7.549, "b": 8.773, "c": 10.55, "alpha": 85.49, "beta": 107.75, "gamma": 109.1}, "sites": [["N", "2i", 0.2003, 0.0539, 0.1725], ["N", "2i", 0.2358, 0.4634, 0.4683], ["H", "2i", 0.0451, 0.618, 0.8542], ["H", "2i", 0.0711, 0.2699, 0.9816], ["H", "2i", -0.0049, 0.3062, 0.5921], ["H", "2i", 0.1126, 0.2837, 0.8235], ["H", "2i", 0.0828, 0.141, 0.5898], ["H", "2i", 0.1322, 0.8495, 0.5327], ["H", "2i", 0.0984, 0.6787, 0.1616], ["H", "2i", 0.2123, 0.5499, 0.988], ["H", "2i", 0.2075, 0.9856, 0.7737], ["H", "2i", 0.2378, 0.5109, 0.5551], ["H", "2i", 0.2592, 0.7564, 0.9608], ["H", "2i", 0.3466, 0.1092, 0.9189], ["H", "2i", 0.3799, 0.7636, 0.5211], ["H", "2i", 0.44, -0.0256, 0.8642], ["H", "2i", 0.4491, 0.0215, 0.6076], ["H", "2i", 0.4753, 0.3818, 0.869], ["Pd", "2i", 0.3115, 0.2986, 0.2327], ["C", "2i", 0.0005, 0.7513, 0.1257], ["C", "2i", 0.0114, 0.2229, 0.5286], ["C", "2i", 0.1116, 0.9193, 0.1518], ["C", "2i", 0.129, 0.3102, 0.4387], ["C", "2i", 0.1984, 0.6386, 0.9102], ["C", "2i", 0.3159, 0.6327, 0.8185], ["C", "2i", 0.3555, 0.058, 0.8308], ["C", "2i", 0.3448, 0.5715, 0.3932], ["C", "2i", 0.3903, 0.526, 0.2857], ["C", "2i", 0.4099, 0.7339, 0.4336], ["C", "2i", 0.4527, 0.1875, 0.7493], ["C", "2i", 0.4918, 0.1472, 0.6374], ["C", "2i", 0.4916, 0.6495, 0.2167], ["O", "2i", 0.1208, 0.2327, 0.3405], ["O", "2i", 0.2329, 0.6032, 0.6978], ["O", "2i", 0.5003, 0.6614, 0.8775]], "relaxed_in": "r²SCAN+rVV10", "starting_structure": "a measured one from the Crystallography Open Database"}, "values": {"r²SCAN_gap_without_the_coupling_eV": 3.04, "r²SCAN_gap_with_the_coupling_eV": 3.03, "valence_top_at": "zone-boundary point k = (0, 0, 0.5)", "conduction_bottom_at": "near k = (0, 0.21, −0.12)", "valence_spin_splitting_meV": 0, "valence_spin_splitting_coefficient_α_eV_Å": 0, "conduction_spin_splitting_meV": 0, "conduction_spin_splitting_coefficient_α_eV_Å": 0}, "ground_state": {"method": "r²SCAN+rVV10", "program": "dft", "energy_above_hull_meV_per_atom": 173, "magnetic_order": "none"}, "notes_on_the_results": {"notes": ["Without the coupling, neither edge is a threefold level that lies clear of the other bands, so no split-off energy is given.", "The remaining notes are on the crystal's structure and ground state.", "Its volume ends 9% smaller and its cell's b ends 7% shorter than in the measured structure from which it began. The calculation leaves out thermal and zero-point expansion."]}, "run_times": {"this_property": ["r²SCAN single point, 2 runs (70 atoms): 17 s (18 k-points) and 69 s (75 k-points) on 16 vCPUs (Intel Xeon).", "r²SCAN single point with band energies, 3 runs (70 atoms, 18 k-points): from 20 s (bands at 15 k-points) to 40 s (bands at 54 k-points) on 16 vCPUs (Intel Xeon), summing to 85 s.", "r²SCAN+SOC single point with band energies (70 atoms, 18 k-points, with a search for the band edges over many further k-points): 55 s on 16 vCPUs (Intel Xeon).", "Together these used 60 vCPU-minutes."]}}